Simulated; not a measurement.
{"formula": "BaSn(AsO4)2", "space_group": "C2/m", "property": "large polarons", "method": {"name": "r²SCAN, by Fröhlich's model and Feynman's solution of it, from the band masses, the Born charges and the vibrations at Γ", "program": "dft", "known_error": "In our tests on six simple semiconductors and halides, the electrons' coupling lay within 20% of the value that follows from measurements in five (listed by Devreese, arXiv:cond-mat/0004497) and was half of it in CuCl (whose measured phonon we took from memory), and holes, edges of d or f bands and compounds of Pb, Bi or Po weren't tested."}, "notes": ["Spin–orbit coupling is left out. Where an edge is made of the levels of Sn or As, other than s levels, it can change that carrier's mass severalfold, and the other values change with the mass.", "Masses are in electron masses, at the polar phonons' energy from each band edge, and α is the Fröhlich coupling. The model leaves out short-range forces, which can trap a carrier whatever its α.", "Here k is in the reciprocal vectors of the cell that is given.", "The remaining notes are on the crystal's structure and ground state.", "The gap in r²SCAN is typically 20 to 30% too narrow, by our tests."], "caution": "Some of these results are doubtful; see the notes after them.", "structure": {"cell": {"a": 8.316, "b": 5.51, "c": 7.994, "beta": 94.67}, "sites": [["Ba", "2a", 0, 0, 0], ["Sn", "2c", 0, 0, 0.5], ["As", "4i", 0.3735, 0, 0.7067], ["O", "4i", 0.2425, 0, 0.5352], ["O", "4i", 0.3092, 0, 0.8977], ["O", "8j", 0.0078, 0.249, 0.3077]], "relaxed_in": "r²SCAN", "starting_structure": "a calculated one, made by putting other elements into a structure from the Materials Project or the Crystallography Open Database and relaxing it with the learned potential PET-OMat"}, "values": {"electron_frohlich_coupling": 3.47, "electron_polaron_binding_meV": 135, "electron_polaron_mass_m_e": 1.0, "hole_frohlich_coupling": 8.26, "hole_polaron_binding_meV": null, "hole_polaron_mass_m_e": null, "mean_longitudinal_polar_phonon_meV": 37}, "ground_state": {"method": "r²SCAN", "program": "dft", "energy_above_hull_meV_per_atom": 0, "magnetic_order": "none"}, "notes_on_the_results": {"notes": ["ε∞ is 3.05 and ε₀ is 12.4, and 1/ε∞ − 1/ε₀, as a mean over directions, is 0.238. The longitudinal polar modes that screen most lie between 8 and 114 meV. One mean stands for them only roughly.", "Electrons, at Γ: the conductivity mass is 0.47, and α uses ⟨√m⟩² = 0.47. Summed over the polar modes, α is 3.47, and with a mean phonon of 37 meV the length √(ħ/2mω) is 14.8 Å. The polaron is bound by 135 meV, and its mass is 1.0.", "Holes, at the zone-boundary point k = (1, 0, 0): the conductivity mass is 2.4, and α uses ⟨√m⟩² = 2.7. Summed over the polar modes, α is 8.26, and with a mean phonon of 37 meV the length √(ħ/2mω) is 6.2 Å. The polaron is bound by 377 meV, and its mass is 220. With the band's anisotropy, the coupling is taken to add to the polaron's mass as α = 9.60 would in a round band. By direction and band, the masses run from about 1.7 to 8.9 or more, so one mass stands for them only roughly. The polaron's binding and mass count as no value, since so strongly coupled a carrier may well trap itself and hop, which a large polaron's model doesn't describe."]}, "run_times": {"this_property": ["r²SCAN DFPT Γ-point phonons, permittivity and Born charges with their ground state (12 atoms, 48 k-points, further k-points of its own for the field's response): 28 s on 16 vCPUs (AMD EPYC).", "r²SCAN single point with band energies, 2 runs (12 atoms, 48 k-points, bands at 105 k-points): 9 to 10 s each on 16 vCPUs (AMD EPYC).", "r²SCAN single point with band energies, 3 runs (12 atoms, 48 k-points): from 7 s to 9 s (both of those: bands at 10 k-points) on 4 vCPUs (AMD EPYC), summing to 24 s.", "Together these used 14 vCPU-minutes."]}}